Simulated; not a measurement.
{"material": "amorphous SiO₂/largely crystalline HfO₂ with an oxide layer of Ta, at 3.6×10¹⁴ cations/cm²", "family": "thinner and thicker dipole layers between amorphous silica and largely crystalline hafnia", "design": {"dopant": "Ta", "codopant": null, "share": 50, "cations": 4}, "added_cations_1e14_per_cm2": {"Ta": 3.63}, "method": "Learned potentials made this structure. NEP89 quenched the two films, and PET-MAD relaxed them, and then, with every mass set to 25 u, melted the middle of the stack at 5000 K, held it at 3200 K for 4.5 ps, cooled it to 1400 K in 9 ps and then to 100 K, and relaxed it. r²SCAN at 500 eV (PAW, Γ point, dipole correction) then relaxed it for up to 12 steps, towards 0.12 eV/Å. Atoms tagged 0 stayed where the potentials put them, and those tagged 2 moved as one body. The undoped stacks' and crystalline oxides' values were calculated beforehand in the DFT code, with the same PAW files. A threshold shift is the vacuum step of a blank, which is the same stack with a layer of HfO₂, less this stack's. The blank's layer has as many cations as this one. What HSE06 adds to the blank is taken from a blank with eight. No cell was tested for whether bonds still join the silica to the hafnia.", "check_against_measurements": "At this dose the method failed its check. With La, Al and Y, mean shifts from the blank were 0.165 V off, where predicting no shift gives 0.166, though the three came out in the measured order. From the stack with no layer, which wasn't the check's zero, they were 0.05 V off. The measured values were interpolated or scaled from other doses, and the other elements and quantities are unchecked at this one. Measured with Ta alone, in other stacks: about +0.1 V from a cap of unknown dose (Sato et al., VLSI Symposium 2008).", "limits": "There is no silicon channel, gate metal or fixed charge, and the layer was put at the interface by hand. The potentials have no explicit long-range electrostatics. PET-MAD's energies favour large dipoles more than r²SCAN's do, so it probably exaggerates differences between layers. The slab's free faces can set its gap. The melt's height is fixed by an assumed volume for each oxide, which the added thickness mostly repeats.", "note": "This is one small glass. Its step scatters from glass to glass by 0.6 to 1.2 V, depending on the layer, so only the mean of many is a prediction. A state's shares are as the DFT code divides it among the atoms, and another division would give other shares.", "zero_of_the_shifts": "The blank only adds HfO₂ to HfO₂, which should shift nothing, yet its vacuum step lies 0.21 ± 0.05 V from that of the stack with no layer, for an unknown cause. So the zero of these shifts is unsure by about that much, and those from the blank were mostly more negative than the measured ones.", "threshold_shift_of_all_cells_V": {"mean": -0.264, "standard_error": 0.068, "cells": 128, "mean_from_the_stack_with_no_layer": -0.051}, "r2SCAN": {"vacuum_step_hafnia_less_silica_eV": -1.302, "slab_gap_eV": 4.207, "highest_filled_state_shares": {"O": 0.95, "Si": 0.0, "Hf": 0.05, "Ta": 0.0}, "lowest_empty_state_shares": {"O": 0.38, "Si": 0.01, "Hf": 0.15, "Ta": 0.46}, "threshold_shift_V": 0.343, "largest_force_left_eV_per_angstrom": 0.103, "dopants": {"Ta": {"effective_coordination_number": 4.88, "oxygen_bond_angstrom": 1.932, "share_of_its_oxygens_on_Si": 0.4, "share_of_its_oxygens_on_Hf": 0.6}}, "Si_O_Si_bridges": 42, "oxygens_on_one_Si": 12, "O_O_bonds": 0}, "structure_from_the_learned_potentials": {"cell_angstrom": [10.5, 10.5, 28.0], "elements": "O O O Si O O Si Si O O O O O O Si O O Si Si O O O Si O O Si Si Si Si O O O Si Si O O O O O O O O O Si O Si O O O O O O Si Si Si O Si O Si O Si O O Si O Si Si O O O O O O O Hf O O O Hf O O O Hf O O O O Hf Hf Hf O Hf Hf Hf O Hf Hf O Hf O Hf Hf O O O Hf Hf O O O O O Hf O O O Hf O O O Hf Hf O Hf O Hf Hf O O O O O O O O O Hf O O O O O O O O O O O Ta Ta Ta O O O Ta O O O", "tags": "00101011101100111000011000001111010101111000110011001100011111110000110021212221121112122211212111211121221221111212221222212111111222112222121211111111111111", "positions_angstrom": [[1.993, 1.491, 8.92], [4.124, 2.274, 7.523], [0.166, 7.97, 14.994], [9.264, 4.665, 5.999], [8.592, 9.186, 10.381], [5.684, 2.677, 5.492], [4.666, 9.578, 9.516], [1.755, 3.573, 12.528], [7.918, 1.13, 10.252], [8.797, 4.752, 7.554], [4.93, 7.526, 12.682], [0.914, 5.952, 10.041], [2.145, 7.383, 7.983], [10.11, 0.345, 8.676], [5.29, 4.188, 9.979], [9.473, 7.914, 12.545], [3.789, 3.653, 9.557], [0.971, 0.713, 7.913], [4.201, 2.12, 5.918], [4.209, 0.537, 5.555], [8.827, 8.846, 6.009], [2.103, 3.821, 14.105], [8.635, 10.41, 9.316], [0.707, 1.694, 6.63], [6.186, 9.282, 5.988], [2.077, 8.446, 6.751], [9.853, 7.606, 6.318], [4.667, 9.713, 6.376], [2.037, 8.882, 10.812], [2.624, 7.446, 11.318], [5.128, 5.549, 10.866], [5.958, 2.903, 10.747], [0.854, 7.152, 8.948], [6.384, 1.359, 10.911], [7.365, 2.613, 7.623], [2.122, 2.04, 12.146], [4.688, 10.034, 7.965], [5.235, 8.142, 10.029], [0.906, 6.377, 12.901], [0.777, 8.497, 9.885], [1.592, 9.852, 11.983], [10.065, 7.369, 7.945], [2.804, 2.816, 5.344], [7.881, 3.848, 8.54], [3.134, 9.645, 9.954], [1.151, 0.774, 12.574], [1.689, 9.894, 7.355], [1.978, 3.761, 7.621], [6.438, 0.836, 15.247], [6.423, 4.574, 8.87], [3.549, 8.567, 6.075], [7.71, 10.076, 8.012], [4.393, 7.565, 14.239], [1.698, 6.122, 11.502], [2.926, 2.761, 8.49], [8.186, 3.61, 5.326], [1.425, 3.113, 6.236], [7.201, 7.135, 11.369], [8.158, 8.398, 11.758], [5.43, 0.286, 10.246], [5.573, 7.071, 11.242], [4.211, 10.44, 13.653], [6.45, 1.131, 12.492], [10.171, 7.052, 13.722], [9.304, 6.249, 5.582], [7.235, 2.443, 6.0], [7.643, 9.903, 6.401], [7.726, 0.898, 5.71], [8.712, 3.588, 9.883], [0.198, 3.801, 12.182], [0.268, 4.088, 5.666], [0.856, 7.983, 5.767], [8.359, 4.835, 22.622], [1.644, 8.163, 18.328], [1.815, 3.082, 22.246], [7.341, 9.259, 12.844], [8.357, 1.336, 22.617], [0.344, 10.084, 20.86], [9.73, 8.333, 21.147], [1.841, 6.012, 16.502], [4.071, 3.793, 16.684], [0.342, 3.085, 20.858], [2.941, 6.531, 18.573], [10.148, 1.1, 12.105], [9.822, 6.64, 17.165], [3.067, 10.09, 20.662], [4.081, 9.812, 16.929], [1.816, 10.083, 22.248], [1.816, 6.582, 22.241], [7.067, 6.583, 22.249], [6.894, 6.734, 17.013], [2.786, 3.017, 18.485], [4.482, 8.335, 21.144], [2.715, 10.065, 18.47], [3.11, 8.335, 22.614], [8.258, 9.97, 18.564], [8.217, 6.678, 18.556], [9.559, 8.371, 19.011], [7.063, 3.082, 22.246], [5.585, 8.429, 15.042], [8.191, 3.187, 18.523], [8.233, 4.295, 14.884], [0.667, 1.334, 22.674], [6.459, 4.593, 15.468], [3.11, 4.832, 22.612], [9.73, 1.333, 21.146], [9.144, 2.755, 11.658], [5.919, 8.337, 22.674], [5.592, 3.082, 20.856], [3.055, 8.422, 14.611], [1.705, 4.847, 18.874], [8.996, 1.356, 18.922], [5.296, 1.268, 16.952], [3.068, 6.585, 20.658], [7.084, 4.943, 18.809], [5.594, 6.585, 20.86], [4.477, 1.332, 21.146], [0.669, 4.836, 22.672], [6.479, 2.798, 17.572], [8.318, 10.084, 20.663], [7.065, 10.083, 22.246], [9.728, 4.834, 21.147], [8.36, 8.333, 22.62], [5.732, 4.986, 17.318], [0.669, 8.331, 22.672], [0.304, 4.83, 17.403], [5.583, 8.336, 17.394], [6.515, 10.296, 17.613], [3.958, 5.995, 14.606], [1.768, 1.312, 18.661], [4.281, 1.408, 18.792], [8.316, 6.583, 20.664], [0.344, 6.583, 20.852], [5.918, 4.833, 22.671], [3.601, 1.406, 15.8], [9.55, 4.769, 19.027], [4.481, 4.833, 21.142], [5.916, 1.333, 22.672], [3.063, 3.079, 20.659], [3.109, 1.335, 22.622], [4.271, 4.797, 19.017], [8.314, 3.087, 20.662], [4.189, 8.344, 19.025], [5.596, 10.084, 20.853], [7.002, 8.292, 18.908], [9.283, 9.605, 16.836], [2.537, 4.758, 11.74], [4.383, 6.604, 17.169], [6.047, 10.293, 13.813], [2.874, 4.722, 15.546], [2.832, 10.321, 15.131], [9.217, 5.899, 14.339], [9.13, 3.728, 16.675], [1.54, 9.869, 16.592], [0.18, 8.421, 16.86], [8.155, 3.255, 13.245], [1.614, 3.466, 16.724], [1.382, 0.564, 14.17]]}, "structure_after_r2SCAN": {"cell_angstrom": [10.5, 10.5, 28.0], "elements": "O O O Si O O Si Si O O O O O O Si O O Si Si O O O Si O O Si Si Si Si O O O Si Si O O O O O O O O O Si O Si O O O O O O Si Si Si O Si O Si O Si O O Si O Si Si O O O O O O O Hf O O O Hf O O O Hf O O O O Hf Hf Hf O Hf Hf Hf O Hf Hf O Hf O Hf Hf O O O Hf Hf O O O O O Hf O O O Hf O O O Hf Hf O Hf O Hf Hf O O O O O O O O O Hf O O O O O O O O O O O Ta Ta Ta O O O Ta O O O", "tags": "00101011101100111000011000001111010101111000110011001100011111110000110021212221121112122211212111211121221221111212221222212111111222112222121211111111111111", "positions_angstrom": [[1.993, 1.491, 8.92], [4.124, 2.274, 7.523], [0.292, 7.973, 14.827], [9.264, 4.665, 5.999], [8.64, 9.138, 10.305], [5.684, 2.677, 5.492], [4.708, 9.542, 9.495], [1.869, 3.466, 12.358], [7.968, 1.114, 10.213], [8.797, 4.752, 7.554], [5.011, 7.58, 12.553], [0.901, 5.921, 10.0], [2.145, 7.383, 7.983], [10.11, 0.345, 8.676], [5.31, 4.172, 9.946], [9.596, 7.804, 12.384], [3.812, 3.652, 9.528], [0.971, 0.713, 7.913], [4.201, 2.12, 5.918], [4.209, 0.537, 5.555], [8.827, 8.846, 6.009], [2.292, 3.712, 13.91], [8.657, 10.389, 9.291], [0.707, 1.694, 6.63], [6.186, 9.282, 5.988], [2.077, 8.446, 6.751], [9.853, 7.606, 6.318], [4.667, 9.713, 6.376], [2.106, 8.811, 10.798], [2.704, 7.354, 11.213], [5.172, 5.518, 10.854], [5.969, 2.862, 10.676], [0.854, 7.152, 8.948], [6.431, 1.337, 10.856], [7.365, 2.613, 7.623], [2.223, 1.935, 11.953], [4.688, 10.034, 7.965], [5.294, 8.084, 9.915], [1.039, 6.283, 12.84], [0.814, 8.485, 9.892], [1.689, 9.73, 12.02], [10.065, 7.369, 7.945], [2.804, 2.816, 5.344], [7.881, 3.848, 8.54], [3.19, 9.619, 9.967], [1.243, 0.704, 12.47], [1.689, 9.894, 7.355], [1.978, 3.761, 7.621], [6.595, 0.762, 15.11], [6.433, 4.588, 8.845], [3.549, 8.567, 6.075], [7.71, 10.076, 8.012], [4.479, 7.544, 14.11], [1.769, 6.04, 11.41], [2.926, 2.761, 8.49], [8.186, 3.61, 5.326], [1.425, 3.113, 6.236], [7.27, 7.087, 11.277], [8.259, 8.323, 11.665], [5.513, 0.207, 10.244], [5.645, 7.044, 11.144], [4.33, 10.404, 13.503], [6.557, 1.12, 12.428], [10.299, 7.008, 13.601], [9.304, 6.249, 5.582], [7.235, 2.443, 6.0], [7.643, 9.903, 6.401], [7.726, 0.898, 5.71], [8.722, 3.576, 9.866], [0.301, 3.694, 12.079], [0.268, 4.088, 5.666], [0.856, 7.983, 5.767], [8.535, 4.84, 22.388], [1.807, 8.145, 18.114], [1.991, 3.087, 22.012], [7.498, 9.212, 12.766], [8.533, 1.341, 22.384], [0.52, 10.088, 20.627], [9.906, 8.338, 20.913], [2.014, 5.967, 16.272], [4.242, 3.751, 16.508], [0.518, 3.09, 20.625], [3.095, 6.53, 18.346], [10.246, 0.99, 11.964], [9.996, 6.638, 16.972], [3.242, 10.095, 20.429], [4.207, 9.819, 16.721], [1.992, 10.088, 22.014], [1.992, 6.587, 22.008], [7.242, 6.588, 22.016], [7.058, 6.727, 16.797], [2.94, 3.019, 18.276], [4.658, 8.34, 20.91], [2.866, 10.068, 18.272], [3.286, 8.34, 22.38], [8.397, 9.99, 18.333], [8.383, 6.67, 18.325], [9.743, 8.405, 18.752], [7.239, 3.088, 22.013], [5.695, 8.388, 14.899], [8.37, 3.179, 18.302], [8.354, 4.261, 14.731], [0.843, 1.339, 22.44], [6.576, 4.558, 15.274], [3.286, 4.838, 22.378], [9.906, 1.338, 20.913], [9.237, 2.657, 11.569], [6.095, 8.342, 22.441], [5.768, 3.087, 20.622], [3.156, 8.407, 14.494], [1.864, 4.85, 18.66], [9.174, 1.355, 18.698], [5.44, 1.288, 16.761], [3.244, 6.59, 20.424], [7.263, 4.938, 18.589], [5.77, 6.59, 20.626], [4.653, 1.338, 20.913], [0.845, 4.841, 22.438], [6.653, 2.786, 17.376], [8.494, 10.089, 20.429], [7.241, 10.088, 22.012], [9.904, 4.839, 20.913], [8.536, 8.338, 22.386], [5.89, 4.985, 17.125], [0.845, 8.336, 22.439], [0.467, 4.831, 17.181], [5.739, 8.338, 17.196], [6.621, 10.309, 17.468], [4.099, 5.96, 14.427], [1.928, 1.32, 18.464], [4.435, 1.409, 18.589], [8.492, 6.588, 20.43], [0.52, 6.588, 20.619], [6.094, 4.838, 22.437], [3.748, 1.413, 15.607], [9.725, 4.758, 18.801], [4.657, 4.838, 20.908], [6.092, 1.338, 22.439], [3.239, 3.084, 20.425], [3.285, 1.34, 22.388], [4.439, 4.8, 18.796], [8.49, 3.092, 20.428], [4.352, 8.351, 18.804], [5.772, 10.089, 20.62], [7.185, 8.287, 18.687], [9.375, 9.615, 16.588], [2.606, 4.672, 11.569], [4.549, 6.608, 16.964], [6.164, 10.231, 13.689], [3.033, 4.64, 15.346], [2.954, 10.324, 14.974], [9.346, 5.864, 14.224], [9.301, 3.706, 16.468], [1.651, 9.903, 16.444], [0.299, 8.453, 16.687], [8.273, 3.145, 13.156], [1.764, 3.443, 16.518], [1.482, 0.62, 14.072]]}, "run_times": ["melt and quench of 2 cells with the learned potential PET-MAD, 64 runs (158 atoms): 1,997 to 5,531 s each on 4 vCPUs (AMD EPYC, Intel Xeon).", "r²SCAN relaxation, 128 runs (158 atoms): 118 to 1,079 s each on 16 vCPUs (AMD EPYC, Intel Xeon).", "HSE06 single point, 4 runs (158 atoms): 459 to 984 s each on 16 vCPUs (AMD EPYC, Intel Xeon)."]}